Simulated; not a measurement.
{"material": "amorphous Hf₂P₂O₉ on 4H-SiC", "family": "amorphous insulators on GaN and silicon carbide", "design": {"channel": "4H-SiC", "host": "P", "guest": "Hf", "share": 0.5, "nitrogen": 0}, "what": "one periodic stack of amorphous Hf₂P₂O₉ and 4H-SiC(0001), with two interfaces", "formula": "Hf16C120H24O84P16Si120", "method": "Quenched from the melt with the learned potential PET-MAD, and partly relaxed in r²SCAN with the channel's inner planes held. The barriers use this stack's line-up, HSE06 edges for the channel, and dielectric-dependent PBE0 edges for the vibrating glass. The channel is two mirrored halves, whose backs are capped with hydrogen and face each other across a gap.", "check_against_measurements": {"summary": "Barriers for holes were compared with 18 photoemission values from three groups, mostly of simple oxides on GaN. A change of insulator within one group's values was 0.63 eV off, against 1.03 eV for predicting no change, but among the metal oxides alone it was hardly better than predicting no change. Barriers for electrons failed the same check (1.6 eV off, no better than no change), and oxynitrides, the interface's own dipole and the other properties are unchecked.", "properties": {"barrier for holes": {"bar": "missed, with an error in a change of 0.63 eV, where 0.5 was allowed and predicting no change gives 1.03", "least_change_taken_as_resolved": "0.65 eV"}}, "failed": {"barrier for electrons": "an error in a change of 1.63 eV, against a bar of 0.50 and 1.60 for predicting no change"}}, "known_limit": "Against 12 measured cases on GaN and SiC, ten of this method's conduction edges were within about 0.8 eV, as often high as low. MgO's was about 3 eV too low, and that of an oxide of Al and Ti 1.5 eV too high. So a change in the barrier for electrons between insulators was no better than predicting none.", "caveats": ["By our own rule, a cell is partly crystallised if its cations' strongest Bragg peak is over half a perfect crystal's. Glassy ones have 0.15 to 0.4 of it, and some lie between.", "The hybrid's gaps of these glasses can miss those of real films by about 2 eV either way. Silica's is 9.9 eV against a measured 8.9 (Afanas'ev and Stesmans, 2000), and MgO's barriers on GaN are 2.3 eV for holes and 0.1 for electrons, against a measured 1.2 and 2.8 (Supardan and colleagues, 2019)."], "against_photoemission": "This very pair wasn't compared. In the check's Al₂Hf₂O₇ on 4H-SiC, the insulator's conduction edge over the channel's valence edge is 0.24 eV below one group's measured value, and the barrier for holes is 1.01 eV above one group's measured value. In the check's HfO₂ on 4H-SiC, the insulator's conduction edge over the channel's valence edge is 0.23 eV above one group's measured value, and the barrier for holes is 0.57 eV above one group's measured value. This design may miss by another amount.", "quench_ps": 13.8, "partly_crystallised": false, "strongest_bragg_peak_of_the_cations": 0.224, "barriers_ev": {"electrons": 2.208, "holes": 2.971}, "r2scan_gap_at_one_k_point_ev": 1.571, "largest_force_left_ev_angstrom": 0.079, "structure_from_learned_potential": {"lattice_angstrom": [[9.228, 5.328, 0.0], [-9.228, 5.328, 0.0], [0.0, 0.0, 47.817]], "sites_fractional": [["Si", 0.9975, 0.5051, 0.5722], ["Si", 0.1668, 0.8404, 0.5712], ["Si", 0.9962, 0.0057, 0.5753], ["Si", 0.1654, 0.3416, 0.575], ["Si", 0.3351, 0.6713, 0.5664], ["Si", 0.3374, 0.1755, 0.5741], ["Si", 0.5018, 0.5023, 0.5736], ["Si", 0.671, 0.8402, 0.5735], ["Si", 0.5027, 0.0103, 0.5743], ["Si", 0.666, 0.3428, 0.5731], ["Si", 0.8377, 0.6727, 0.5724], ["Si", 0.8325, 0.1682, 0.5743], ["C", 0.1671, 0.6708, 0.5595], ["C", 0.3345, 0.005, 0.5606], ["C", 0.1664, 0.1729, 0.5621], ["C", 0.3346, 0.504, 0.56], ["C", 0.5015, 0.8403, 0.5608], ["C", 0.4997, 0.3381, 0.5586], ["C", 0.6689, 0.6708, 0.561], ["C", 0.8336, 0.0045, 0.5592], ["C", 0.6677, 0.1731, 0.5607], ["C", 0.8348, 0.506, 0.5591], ["C", 0.001, 0.8406, 0.5596], ["C", 0.9988, 0.3385, 0.5609], ["Si", 0.1663, 0.6669, 0.5195], ["Si", 0.3339, 0.0017, 0.5207], ["Si", 0.1661, 0.1677, 0.5217], ["Si", 0.3333, 0.4995, 0.52], ["Si", 0.501, 0.8354, 0.5201], ["Si", 0.4999, 0.334, 0.5203], ["Si", 0.6677, 0.6671, 0.5209], ["Si", 0.834, 0.0008, 0.5206], ["Si", 0.6667, 0.1678, 0.521], ["Si", 0.8329, 0.5005, 0.5201], ["Si", 0.9997, 0.8353, 0.5204], ["Si", 0.999, 0.3334, 0.521], ["C", 0.1667, 0.5, 0.5074], ["C", 0.3333, 0.8333, 0.5074], ["C", 0.1667, 1.0, 0.5074], ["C", 0.3333, 0.3333, 0.5074], ["C", 0.5, 0.6667, 0.5074], ["C", 0.5, 0.1667, 0.5074], ["C", 0.6667, 0.5, 0.5074], ["C", 0.8333, 0.8333, 0.5074], ["C", 0.6667, 1.0, 0.5074], ["C", 0.8333, 0.3333, 0.5074], ["C", 0.0, 0.6667, 0.5074], ["C", 0.0, 0.1667, 0.5074], ["Si", 0.1667, 0.5, 0.4678], ["Si", 0.3333, 0.8333, 0.4678], ["Si", 0.1667, 1.0, 0.4678], ["Si", 0.3333, 0.3333, 0.4678], ["Si", 0.5, 0.6667, 0.4678], ["Si", 0.5, 0.1667, 0.4678], ["Si", 0.6667, 0.5, 0.4678], ["Si", 0.8333, 0.8333, 0.4678], ["Si", 0.6667, 1.0, 0.4678], ["Si", 0.8333, 0.3333, 0.4678], ["Si", 0.0, 0.6667, 0.4678], ["Si", 0.0, 0.1667, 0.4678], ["C", 0.1667, 0.6667, 0.4546], ["C", 0.3333, 0.0, 0.4546], ["C", 0.1667, 0.1667, 0.4546], ["C", 0.3333, 0.5, 0.4546], ["C", 0.5, 0.8333, 0.4546], ["C", 0.5, 0.3333, 0.4546], ["C", 0.6667, 0.6667, 0.4546], ["C", 0.8333, 0.0, 0.4546], ["C", 0.6667, 0.1667, 0.4546], ["C", 0.8333, 0.5, 0.4546], ["C", 0.0, 0.8333, 0.4546], ["C", 0.0, 0.3333, 0.4546], ["Si", 0.1667, 0.6667, 0.4151], ["Si", 0.3333, 0.0, 0.4151], ["Si", 0.1667, 0.1667, 0.4151], ["Si", 0.3333, 0.5, 0.4151], ["Si", 0.5, 0.8333, 0.4151], ["Si", 0.5, 0.3333, 0.4151], ["Si", 0.6667, 0.6667, 0.4151], ["Si", 0.8333, 0.0, 0.4151], ["Si", 0.6667, 0.1667, 0.4151], ["Si", 0.8333, 0.5, 0.4151], ["Si", 0.0, 0.8333, 0.4151], ["Si", 0.0, 0.3333, 0.4151], ["C", 1.0, 0.5, 0.4021], ["C", 0.1667, 0.8333, 0.4021], ["C", 0.0, 0.0, 0.4021], ["C", 0.1667, 0.3333, 0.4021], ["C", 0.3333, 0.6667, 0.4021], ["C", 0.3333, 0.1667, 0.4021], ["C", 0.5, 0.5, 0.4021], ["C", 0.6667, 0.8333, 0.4021], ["C", 0.5, 1.0, 0.4021], ["C", 0.6667, 0.3333, 0.4021], ["C", 0.8333, 0.6667, 0.4021], ["C", 0.8333, 0.1667, 0.4021], ["Si", 1.0, 0.5, 0.3625], ["Si", 0.1667, 0.8333, 0.3625], ["Si", 0.0, 0.0, 0.3625], ["Si", 0.1667, 0.3333, 0.3625], ["Si", 0.3333, 0.6667, 0.3625], ["Si", 0.3333, 0.1667, 0.3625], ["Si", 0.5, 0.5, 0.3625], ["Si", 0.6667, 0.8333, 0.3625], ["Si", 0.5, 1.0, 0.3625], ["Si", 0.6667, 0.3333, 0.3625], ["Si", 0.8333, 0.6667, 0.3625], ["Si", 0.8333, 0.1667, 0.3625], ["C", 0.1667, 0.6667, 0.3493], ["C", 0.3333, 0.0, 0.3493], ["C", 0.1667, 0.1667, 0.3493], ["C", 0.3333, 0.5, 0.3493], ["C", 0.5, 0.8333, 0.3493], ["C", 0.5, 0.3333, 0.3493], ["C", 0.6667, 0.6667, 0.3493], ["C", 0.8333, 0.0, 0.3493], ["C", 0.6667, 0.1667, 0.3493], ["C", 0.8333, 0.5, 0.3493], ["C", 0.0, 0.8333, 0.3493], ["C", 0.0, 0.3333, 0.3493], ["H", 0.1667, 0.6667, 0.3269], ["H", 0.3333, 0.0, 0.3269], ["H", 0.1667, 0.1667, 0.3269], ["H", 0.3333, 0.5, 0.3269], ["H", 0.5, 0.8333, 0.3269], ["H", 0.5, 0.3333, 0.3269], ["H", 0.6667, 0.6667, 0.3269], ["H", 0.8333, 0.0, 0.3269], ["H", 0.6667, 0.1667, 0.3269], ["H", 0.8333, 0.5, 0.3269], ["H", 0.0, 0.8333, 0.3269], ["H", 0.0, 0.3333, 0.3269], ["Si", 0.0023, 0.4994, 0.9973], ["Si", 0.17, 0.8321, 0.0], ["Si", 0.0044, 0.0004, 0.9995], ["Si", 0.1691, 0.3327, 0.9997], ["Si", 0.3314, 0.6644, 0.0003], ["Si", 0.3336, 0.1644, 0.0006], ["Si", 0.4991, 0.4963, 0.0008], ["Si", 0.6675, 0.8354, 0.0003], ["Si", 0.5046, 0.9994, 0.0004], ["Si", 0.6687, 0.3336, 0.9998], ["Si", 0.8385, 0.6686, 0.9997], ["Si", 0.8319, 0.1632, 0.0005], ["C", 0.1651, 0.664, 0.0131], ["C", 0.337, 0.9985, 0.0128], ["C", 0.1672, 0.1668, 0.0135], ["C", 0.3338, 0.4989, 0.0134], ["C", 0.4998, 0.8311, 0.0134], ["C", 0.5014, 0.3317, 0.0135], ["C", 0.6684, 0.6671, 0.0118], ["C", 0.836, 0.9989, 0.0132], ["C", 0.668, 0.1669, 0.0136], ["C", 0.8369, 0.5009, 0.0124], ["C", 0.0031, 0.8344, 0.0132], ["C", 0.0001, 0.3322, 0.0117], ["Si", 0.1657, 0.6659, 0.0524], ["Si", 0.3342, 0.9996, 0.0525], ["Si", 0.1664, 0.1668, 0.0527], ["Si", 0.3332, 0.4995, 0.0527], ["Si", 0.4998, 0.8329, 0.0527], ["Si", 0.5002, 0.333, 0.0527], ["Si", 0.6671, 0.6669, 0.0523], ["Si", 0.8341, 0.9999, 0.0527], ["Si", 0.6668, 0.1669, 0.0528], ["Si", 0.8347, 0.5004, 0.0521], ["Si", 0.0006, 0.8335, 0.0525], ["Si", 0.9999, 0.3334, 0.052], ["C", 0.1667, 0.5, 0.0657], ["C", 0.3333, 0.8333, 0.0657], ["C", 0.1667, 1.0, 0.0657], ["C", 0.3333, 0.3333, 0.0657], ["C", 0.5, 0.6667, 0.0657], ["C", 0.5, 0.1667, 0.0657], ["C", 0.6667, 0.5, 0.0657], ["C", 0.8333, 0.8333, 0.0657], ["C", 0.6667, 1.0, 0.0657], ["C", 0.8333, 0.3333, 0.0657], ["C", 0.0, 0.6667, 0.0657], ["C", 0.0, 0.1667, 0.0657], ["Si", 0.1667, 0.5, 0.1053], ["Si", 0.3333, 0.8333, 0.1053], ["Si", 0.1667, 1.0, 0.1053], ["Si", 0.3333, 0.3333, 0.1053], ["Si", 0.5, 0.6667, 0.1053], ["Si", 0.5, 0.1667, 0.1053], ["Si", 0.6667, 0.5, 0.1053], ["Si", 0.8333, 0.8333, 0.1053], ["Si", 0.6667, 1.0, 0.1053], ["Si", 0.8333, 0.3333, 0.1053], ["Si", 0.0, 0.6667, 0.1053], ["Si", 0.0, 0.1667, 0.1053], ["C", 0.1667, 0.6667, 0.1185], ["C", 0.3333, 0.0, 0.1185], ["C", 0.1667, 0.1667, 0.1185], ["C", 0.3333, 0.5, 0.1185], ["C", 0.5, 0.8333, 0.1185], ["C", 0.5, 0.3333, 0.1185], ["C", 0.6667, 0.6667, 0.1185], ["C", 0.8333, 0.0, 0.1185], ["C", 0.6667, 0.1667, 0.1185], ["C", 0.8333, 0.5, 0.1185], ["C", 0.0, 0.8333, 0.1185], ["C", 0.0, 0.3333, 0.1185], ["Si", 0.1667, 0.6667, 0.158], ["Si", 0.3333, 0.0, 0.158], ["Si", 0.1667, 0.1667, 0.158], ["Si", 0.3333, 0.5, 0.158], ["Si", 0.5, 0.8333, 0.158], ["Si", 0.5, 0.3333, 0.158], ["Si", 0.6667, 0.6667, 0.158], ["Si", 0.8333, 0.0, 0.158], ["Si", 0.6667, 0.1667, 0.158], ["Si", 0.8333, 0.5, 0.158], ["Si", 0.0, 0.8333, 0.158], ["Si", 0.0, 0.3333, 0.158], ["C", 1.0, 0.5, 0.171], ["C", 0.1667, 0.8333, 0.171], ["C", 0.0, 0.0, 0.171], ["C", 0.1667, 0.3333, 0.171], ["C", 0.3333, 0.6667, 0.171], ["C", 0.3333, 0.1667, 0.171], ["C", 0.5, 0.5, 0.171], ["C", 0.6667, 0.8333, 0.171], ["C", 0.5, 1.0, 0.171], ["C", 0.6667, 0.3333, 0.171], ["C", 0.8333, 0.6667, 0.171], ["C", 0.8333, 0.1667, 0.171], ["Si", 1.0, 0.5, 0.2106], ["Si", 0.1667, 0.8333, 0.2106], ["Si", 0.0, 0.0, 0.2106], ["Si", 0.1667, 0.3333, 0.2106], ["Si", 0.3333, 0.6667, 0.2106], ["Si", 0.3333, 0.1667, 0.2106], ["Si", 0.5, 0.5, 0.2106], ["Si", 0.6667, 0.8333, 0.2106], ["Si", 0.5, 1.0, 0.2106], ["Si", 0.6667, 0.3333, 0.2106], ["Si", 0.8333, 0.6667, 0.2106], ["Si", 0.8333, 0.1667, 0.2106], ["C", 0.1667, 0.6667, 0.2238], ["C", 0.3333, 0.0, 0.2238], ["C", 0.1667, 0.1667, 0.2238], ["C", 0.3333, 0.5, 0.2238], ["C", 0.5, 0.8333, 0.2238], ["C", 0.5, 0.3333, 0.2238], ["C", 0.6667, 0.6667, 0.2238], ["C", 0.8333, 0.0, 0.2238], ["C", 0.6667, 0.1667, 0.2238], ["C", 0.8333, 0.5, 0.2238], ["C", 0.0, 0.8333, 0.2238], ["C", 0.0, 0.3333, 0.2238], ["H", 0.1667, 0.6667, 0.2462], ["H", 0.3333, 0.0, 0.2462], ["H", 0.1667, 0.1667, 0.2462], ["H", 0.3333, 0.5, 0.2462], ["H", 0.5, 0.8333, 0.2462], ["H", 0.5, 0.3333, 0.2462], ["H", 0.6667, 0.6667, 0.2462], ["H", 0.8333, 0.0, 0.2462], ["H", 0.6667, 0.1667, 0.2462], ["H", 0.8333, 0.5, 0.2462], ["H", 0.0, 0.8333, 0.2462], ["H", 0.0, 0.3333, 0.2462], ["O", 0.3915, 0.6969, 0.8564], ["O", 0.7477, 0.6124, 0.7418], ["O", 0.2523, 0.6472, 0.6379], ["P", 0.3919, 0.7304, 0.7282], ["Hf", 0.9166, 0.5328, 0.8776], ["P", 0.6689, 0.9999, 0.9519], ["O", 0.2765, 0.2884, 0.6483], ["O", 0.7615, 0.9854, 0.7148], ["P", 0.9183, 0.0525, 0.7049], ["O", 0.5626, 0.2013, 0.6483], ["O", 0.0492, 0.5686, 0.7383], ["O", 0.2113, 0.4528, 0.8699], ["Hf", 0.7293, 0.8044, 0.7369], ["Hf", 0.8022, 0.9927, 0.8073], ["O", 0.8258, 0.3856, 0.8437], ["O", 0.3139, 0.6521, 0.9668], ["O", 0.6458, 0.0204, 0.6509], ["P", 0.9436, 0.4246, 0.6813], ["O", 0.8878, 0.6967, 0.8619], ["O", 0.32, 0.1573, 0.9674], ["O", 0.6001, 0.8725, 0.8131], ["O", 0.131, 0.0031, 0.9163], ["O", 0.6657, 0.3688, 0.606], ["O", 0.4047, 0.3225, 0.9241], ["P", 0.5297, 0.0503, 0.6408], ["O", 0.609, 0.2897, 0.7278], ["O", 0.128, 0.6336, 0.8604], ["Hf", 0.2008, 0.1789, 0.9382], ["Hf", 0.8131, 0.9954, 0.6339], ["Hf", 0.6496, 0.4694, 0.704], ["O", 0.8335, 0.1562, 0.6077], ["O", 0.9739, 0.9976, 0.6088], ["O", 0.2133, 0.1254, 0.6925], ["O", 0.4919, 0.4922, 0.6069], ["O", 0.1745, 0.3364, 0.965], ["O", 0.8059, 0.1358, 0.9661], ["P", 0.4846, 0.48, 0.934], ["P", 0.0092, 0.6825, 0.6189], ["Hf", 0.203, 0.4522, 0.6462], ["O", 0.5359, 0.7917, 0.7432], ["O", 0.6767, 0.3416, 0.9661], ["O", 0.0168, 0.0003, 0.9649], ["P", 0.1485, 0.4985, 0.7923], ["O", 0.3096, 0.5682, 0.732], ["Hf", 0.0313, 0.8328, 0.9401], ["O", 0.752, 0.4005, 0.9005], ["O", 0.5293, 0.3139, 0.7763], ["O", 0.8182, 0.9211, 0.7711], ["O", 0.8528, 0.6769, 0.9653], ["O", 0.652, 0.5422, 0.6591], ["O", 0.6228, 0.6546, 0.7002], ["O", 0.2278, 0.3707, 0.6908], ["O", 0.3433, 0.1245, 0.7439], ["O", 0.9432, 0.9201, 0.715], ["O", 0.2934, 0.5405, 0.8042], ["O", 0.17, 0.8441, 0.7003], ["O", 0.1484, 0.6456, 0.7855], ["P", 0.0692, 0.3253, 0.8858], ["O", 0.8319, 0.6577, 0.8111], ["O", 0.6686, 0.8624, 0.9658], ["O", 0.8135, 0.4109, 0.7913], ["O", 0.8711, 0.6805, 0.6075], ["O", 0.9132, 0.3158, 0.7051], ["O", 0.3047, 0.7911, 0.7462], ["O", 0.5734, 0.6016, 0.7904], ["Hf", 0.1579, 0.9757, 0.7237], ["O", 0.5327, 0.9991, 0.966], ["P", 0.2522, 0.6203, 0.873], ["Hf", 0.5063, 0.3466, 0.6322], ["O", 0.9859, 0.2045, 0.8668], ["O", 0.1005, 0.3916, 0.7685], ["O", 0.5049, 0.0154, 0.6084], ["O", 0.7143, 0.8042, 0.6576], ["P", 0.6022, 0.6545, 0.6667], ["O", 0.1094, 0.5432, 0.6887], ["O", 0.1691, 0.3758, 0.6079], ["O", 0.674, 0.0032, 0.9217], ["O", 0.381, 0.9473, 0.6536], ["O", 0.0294, 0.6992, 0.6498], ["Hf", 0.1929, 0.515, 0.9378], ["O", 0.3615, 0.1852, 0.6072], ["O", 0.0281, 0.1753, 0.7243], ["O", 0.1348, 0.301, 0.9132], ["O", 0.9643, 0.6559, 0.9158], ["O", 0.17, 0.8318, 0.9659], ["O", 0.9372, 0.0801, 0.6738], ["O", 0.6418, 0.556, 0.9246], ["O", 0.4562, 0.3325, 0.682], ["Hf", 0.497, 0.6683, 0.8219], ["O", 0.1455, 0.8163, 0.6056], ["O", 0.4604, 0.3973, 0.7329], ["O", 0.4948, 0.4863, 0.9669], ["O", 0.0046, 0.4142, 0.8992], ["O", 0.0013, 0.5423, 0.6065], ["Hf", 0.1071, 0.399, 0.7246], ["O", 0.3962, 0.7785, 0.6985], ["P", 0.1381, 0.7022, 0.755], ["P", 0.2917, 0.2757, 0.6801], ["Hf", 0.6979, 0.524, 0.7805], ["O", 0.0091, 0.4963, 0.9625], ["O", 0.6699, 0.8499, 0.6066], ["Hf", 0.7825, 0.4884, 0.9365], ["O", 0.8315, 0.4728, 0.6844], ["O", 0.6509, 0.6613, 0.8453], ["O", 0.0352, 0.4315, 0.816], ["O", 0.2598, 0.6562, 0.9042], ["O", 0.4448, 0.5923, 0.6594], ["O", 0.0928, 0.8151, 0.7569], ["O", 0.9723, 0.3728, 0.6534], ["Hf", 0.2378, 0.7612, 0.6697], ["P", 0.4794, 0.2755, 0.7457], ["O", 0.3984, 0.5503, 0.9256], ["P", 0.8132, 0.7265, 0.838], ["P", 0.8598, 0.3504, 0.8151], ["O", 0.8184, 0.192, 0.8102], ["O", 0.8751, 0.8911, 0.8325]]}, "structure_after_r2scan": {"lattice_angstrom": [[9.228, 5.328, 0.0], [-9.228, 5.328, 0.0], [0.0, 0.0, 47.817]], "sites_fractional": [["Si", 0.9972, 0.5011, 0.572], ["Si", 0.1662, 0.8366, 0.5713], ["Si", 0.9949, 0.0006, 0.5753], ["Si", 0.165, 0.3361, 0.5752], ["Si", 0.3342, 0.6683, 0.5667], ["Si", 0.3356, 0.171, 0.5735], ["Si", 0.5019, 0.4996, 0.5736], ["Si", 0.669, 0.8356, 0.5733], ["Si", 0.5015, 0.0062, 0.5742], ["Si", 0.6665, 0.3376, 0.5726], ["Si", 0.8373, 0.669, 0.5725], ["Si", 0.8317, 0.1631, 0.5748], ["C", 0.1667, 0.6678, 0.5594], ["C", 0.3338, 0.0014, 0.5605], ["C", 0.1651, 0.1687, 0.5619], ["C", 0.3338, 0.5009, 0.5605], ["C", 0.5004, 0.8372, 0.5607], ["C", 0.4998, 0.3352, 0.5587], ["C", 0.6688, 0.6677, 0.5609], ["C", 0.8326, 0.0005, 0.5593], ["C", 0.6673, 0.1688, 0.5608], ["C", 0.8342, 0.5025, 0.559], ["C", 0.0005, 0.837, 0.5597], ["C", 0.9985, 0.3345, 0.5613], ["Si", 0.1663, 0.6665, 0.5194], ["Si", 0.3336, 0.0009, 0.5207], ["Si", 0.1656, 0.1667, 0.5216], ["Si", 0.3332, 0.4991, 0.5201], ["Si", 0.5007, 0.8348, 0.5201], ["Si", 0.5, 0.3336, 0.5203], ["Si", 0.668, 0.6667, 0.5209], ["Si", 0.8337, 0.0001, 0.5207], ["Si", 0.6666, 0.1669, 0.5211], ["Si", 0.8328, 0.4999, 0.5201], ["Si", 0.9997, 0.8348, 0.5205], ["Si", 0.9989, 0.3325, 0.5212], ["C", 0.1667, 0.5, 0.5074], ["C", 0.3333, 0.8333, 0.5074], ["C", 0.1667, 1.0, 0.5074], ["C", 0.3333, 0.3333, 0.5074], ["C", 0.5, 0.6667, 0.5074], ["C", 0.5, 0.1667, 0.5074], ["C", 0.6667, 0.5, 0.5074], ["C", 0.8333, 0.8333, 0.5074], ["C", 0.6667, 1.0, 0.5074], ["C", 0.8333, 0.3333, 0.5074], ["C", 0.0, 0.6667, 0.5074], ["C", 0.0, 0.1667, 0.5074], ["Si", 0.1667, 0.5, 0.4678], ["Si", 0.3333, 0.8333, 0.4678], ["Si", 0.1667, 1.0, 0.4678], ["Si", 0.3333, 0.3333, 0.4678], ["Si", 0.5, 0.6667, 0.4678], ["Si", 0.5, 0.1667, 0.4678], ["Si", 0.6667, 0.5, 0.4678], ["Si", 0.8333, 0.8333, 0.4678], ["Si", 0.6667, 1.0, 0.4678], ["Si", 0.8333, 0.3333, 0.4678], ["Si", 0.0, 0.6667, 0.4678], ["Si", 0.0, 0.1667, 0.4678], ["C", 0.1667, 0.6667, 0.4546], ["C", 0.3333, 0.0, 0.4546], ["C", 0.1667, 0.1667, 0.4546], ["C", 0.3333, 0.5, 0.4546], ["C", 0.5, 0.8333, 0.4546], ["C", 0.5, 0.3333, 0.4546], ["C", 0.6667, 0.6667, 0.4546], ["C", 0.8333, 0.0, 0.4546], ["C", 0.6667, 0.1667, 0.4546], ["C", 0.8333, 0.5, 0.4546], ["C", 0.0, 0.8333, 0.4546], ["C", 0.0, 0.3333, 0.4546], ["Si", 0.1667, 0.6667, 0.4151], ["Si", 0.3333, 0.0, 0.4151], ["Si", 0.1667, 0.1667, 0.4151], ["Si", 0.3333, 0.5, 0.4151], ["Si", 0.5, 0.8333, 0.4151], ["Si", 0.5, 0.3333, 0.4151], ["Si", 0.6667, 0.6667, 0.4151], ["Si", 0.8333, 0.0, 0.4151], ["Si", 0.6667, 0.1667, 0.4151], ["Si", 0.8333, 0.5, 0.4151], ["Si", 0.0, 0.8333, 0.4151], ["Si", 0.0, 0.3333, 0.4151], ["C", 1.0, 0.5, 0.4021], ["C", 0.1667, 0.8333, 0.4021], ["C", 0.0, 0.0, 0.4021], ["C", 0.1667, 0.3333, 0.4021], ["C", 0.3333, 0.6667, 0.4021], ["C", 0.3333, 0.1667, 0.4021], ["C", 0.5, 0.5, 0.4021], ["C", 0.6667, 0.8333, 0.4021], ["C", 0.5, 1.0, 0.4021], ["C", 0.6667, 0.3333, 0.4021], ["C", 0.8333, 0.6667, 0.4021], ["C", 0.8333, 0.1667, 0.4021], ["Si", 1.0, 0.5, 0.3625], ["Si", 0.1667, 0.8333, 0.3625], ["Si", 0.0, 0.0, 0.3625], ["Si", 0.1667, 0.3333, 0.3625], ["Si", 0.3333, 0.6667, 0.3625], ["Si", 0.3333, 0.1667, 0.3625], ["Si", 0.5, 0.5, 0.3625], ["Si", 0.6667, 0.8333, 0.3625], ["Si", 0.5, 1.0, 0.3625], ["Si", 0.6667, 0.3333, 0.3625], ["Si", 0.8333, 0.6667, 0.3625], ["Si", 0.8333, 0.1667, 0.3625], ["C", 0.1667, 0.6667, 0.3493], ["C", 0.3333, 0.0, 0.3493], ["C", 0.1667, 0.1667, 0.3493], ["C", 0.3333, 0.5, 0.3493], ["C", 0.5, 0.8333, 0.3493], ["C", 0.5, 0.3333, 0.3493], ["C", 0.6667, 0.6667, 0.3493], ["C", 0.8333, 0.0, 0.3493], ["C", 0.6667, 0.1667, 0.3493], ["C", 0.8333, 0.5, 0.3493], ["C", 0.0, 0.8333, 0.3493], ["C", 0.0, 0.3333, 0.3493], ["H", 0.1667, 0.6667, 0.3269], ["H", 0.3333, 0.0, 0.3269], ["H", 0.1667, 0.1667, 0.3269], ["H", 0.3333, 0.5, 0.3269], ["H", 0.5, 0.8333, 0.3269], ["H", 0.5, 0.3333, 0.3269], ["H", 0.6667, 0.6667, 0.3269], ["H", 0.8333, 0.0, 0.3269], ["H", 0.6667, 0.1667, 0.3269], ["H", 0.8333, 0.5, 0.3269], ["H", 0.0, 0.8333, 0.3269], ["H", 0.0, 0.3333, 0.3269], ["Si", 0.0006, 0.4978, 0.9982], ["Si", 0.1679, 0.8303, 0.9999], ["Si", 0.002, 0.9983, 0.9996], ["Si", 0.1674, 0.3309, 0.0004], ["Si", 0.3305, 0.6638, 0.0008], ["Si", 0.332, 0.1636, 0.0003], ["Si", 0.4968, 0.4954, 0.0006], ["Si", 0.6659, 0.8343, 0.0005], ["Si", 0.5031, 0.9986, 0.0005], ["Si", 0.6668, 0.3325, 0.9999], ["Si", 0.8356, 0.6666, 0.9997], ["Si", 0.8303, 0.1619, 0.0006], ["C", 0.1644, 0.6637, 0.0133], ["C", 0.3353, 0.9976, 0.0125], ["C", 0.1658, 0.1649, 0.0135], ["C", 0.3328, 0.498, 0.0136], ["C", 0.4987, 0.8306, 0.0135], ["C", 0.4997, 0.3311, 0.0132], ["C", 0.6662, 0.6657, 0.0117], ["C", 0.8348, 0.998, 0.0132], ["C", 0.6669, 0.1664, 0.0136], ["C", 0.835, 0.4997, 0.0124], ["C", 0.0011, 0.8324, 0.0131], ["C", 0.9986, 0.3304, 0.012], ["Si", 0.1655, 0.6659, 0.0525], ["Si", 0.3339, 0.9994, 0.0524], ["Si", 0.1661, 0.1663, 0.0527], ["Si", 0.3331, 0.4994, 0.0528], ["Si", 0.4994, 0.8327, 0.0528], ["Si", 0.4998, 0.3327, 0.0525], ["Si", 0.6666, 0.6667, 0.0522], ["Si", 0.8341, 0.9997, 0.0526], ["Si", 0.6666, 0.1668, 0.0527], ["Si", 0.8343, 0.5002, 0.0522], ["Si", 0.0002, 0.8331, 0.0525], ["Si", 0.9994, 0.3328, 0.0522], ["C", 0.1667, 0.5, 0.0657], ["C", 0.3333, 0.8333, 0.0657], ["C", 0.1667, 1.0, 0.0657], ["C", 0.3333, 0.3333, 0.0657], ["C", 0.5, 0.6667, 0.0657], ["C", 0.5, 0.1667, 0.0657], ["C", 0.6667, 0.5, 0.0657], ["C", 0.8333, 0.8333, 0.0657], ["C", 0.6667, 1.0, 0.0657], ["C", 0.8333, 0.3333, 0.0657], ["C", 0.0, 0.6667, 0.0657], ["C", 0.0, 0.1667, 0.0657], ["Si", 0.1667, 0.5, 0.1053], ["Si", 0.3333, 0.8333, 0.1053], ["Si", 0.1667, 1.0, 0.1053], ["Si", 0.3333, 0.3333, 0.1053], ["Si", 0.5, 0.6667, 0.1053], ["Si", 0.5, 0.1667, 0.1053], ["Si", 0.6667, 0.5, 0.1053], ["Si", 0.8333, 0.8333, 0.1053], ["Si", 0.6667, 1.0, 0.1053], ["Si", 0.8333, 0.3333, 0.1053], ["Si", 0.0, 0.6667, 0.1053], ["Si", 0.0, 0.1667, 0.1053], ["C", 0.1667, 0.6667, 0.1185], ["C", 0.3333, 0.0, 0.1185], ["C", 0.1667, 0.1667, 0.1185], ["C", 0.3333, 0.5, 0.1185], ["C", 0.5, 0.8333, 0.1185], ["C", 0.5, 0.3333, 0.1185], ["C", 0.6667, 0.6667, 0.1185], ["C", 0.8333, 0.0, 0.1185], ["C", 0.6667, 0.1667, 0.1185], ["C", 0.8333, 0.5, 0.1185], ["C", 0.0, 0.8333, 0.1185], ["C", 0.0, 0.3333, 0.1185], ["Si", 0.1667, 0.6667, 0.158], ["Si", 0.3333, 0.0, 0.158], ["Si", 0.1667, 0.1667, 0.158], ["Si", 0.3333, 0.5, 0.158], ["Si", 0.5, 0.8333, 0.158], ["Si", 0.5, 0.3333, 0.158], ["Si", 0.6667, 0.6667, 0.158], ["Si", 0.8333, 0.0, 0.158], ["Si", 0.6667, 0.1667, 0.158], ["Si", 0.8333, 0.5, 0.158], ["Si", 0.0, 0.8333, 0.158], ["Si", 0.0, 0.3333, 0.158], ["C", 1.0, 0.5, 0.171], ["C", 0.1667, 0.8333, 0.171], ["C", 0.0, 0.0, 0.171], ["C", 0.1667, 0.3333, 0.171], ["C", 0.3333, 0.6667, 0.171], ["C", 0.3333, 0.1667, 0.171], ["C", 0.5, 0.5, 0.171], ["C", 0.6667, 0.8333, 0.171], ["C", 0.5, 1.0, 0.171], ["C", 0.6667, 0.3333, 0.171], ["C", 0.8333, 0.6667, 0.171], ["C", 0.8333, 0.1667, 0.171], ["Si", 1.0, 0.5, 0.2106], ["Si", 0.1667, 0.8333, 0.2106], ["Si", 0.0, 0.0, 0.2106], ["Si", 0.1667, 0.3333, 0.2106], ["Si", 0.3333, 0.6667, 0.2106], ["Si", 0.3333, 0.1667, 0.2106], ["Si", 0.5, 0.5, 0.2106], ["Si", 0.6667, 0.8333, 0.2106], ["Si", 0.5, 1.0, 0.2106], ["Si", 0.6667, 0.3333, 0.2106], ["Si", 0.8333, 0.6667, 0.2106], ["Si", 0.8333, 0.1667, 0.2106], ["C", 0.1667, 0.6667, 0.2238], ["C", 0.3333, 0.0, 0.2238], ["C", 0.1667, 0.1667, 0.2238], ["C", 0.3333, 0.5, 0.2238], ["C", 0.5, 0.8333, 0.2238], ["C", 0.5, 0.3333, 0.2238], ["C", 0.6667, 0.6667, 0.2238], ["C", 0.8333, 0.0, 0.2238], ["C", 0.6667, 0.1667, 0.2238], ["C", 0.8333, 0.5, 0.2238], ["C", 0.0, 0.8333, 0.2238], ["C", 0.0, 0.3333, 0.2238], ["H", 0.1667, 0.6667, 0.2462], ["H", 0.3333, 0.0, 0.2462], ["H", 0.1667, 0.1667, 0.2462], ["H", 0.3333, 0.5, 0.2462], ["H", 0.5, 0.8333, 0.2462], ["H", 0.5, 0.3333, 0.2462], ["H", 0.6667, 0.6667, 0.2462], ["H", 0.8333, 0.0, 0.2462], ["H", 0.6667, 0.1667, 0.2462], ["H", 0.8333, 0.5, 0.2462], ["H", 0.0, 0.8333, 0.2462], ["H", 0.0, 0.3333, 0.2462], ["O", 0.3716, 0.6678, 0.8588], ["O", 0.7424, 0.5978, 0.7436], ["O", 0.2452, 0.6248, 0.6386], ["P", 0.3788, 0.6969, 0.7302], ["Hf", 0.8963, 0.5113, 0.8772], ["P", 0.6669, 0.9977, 0.9521], ["O", 0.2941, 0.2797, 0.6508], ["O", 0.7494, 0.9598, 0.7143], ["P", 0.9071, 0.0284, 0.705], ["O", 0.5453, 0.1829, 0.6495], ["O", 0.0376, 0.5461, 0.7381], ["O", 0.1873, 0.4235, 0.87], ["Hf", 0.7239, 0.7845, 0.7378], ["Hf", 0.7746, 0.9667, 0.808], ["O", 0.7961, 0.3643, 0.8432], ["O", 0.3134, 0.6507, 0.9672], ["O", 0.6447, 0.0129, 0.6507], ["P", 0.9351, 0.4046, 0.681], ["O", 0.8797, 0.6766, 0.8583], ["O", 0.3159, 0.1552, 0.9671], ["O", 0.5752, 0.8285, 0.8118], ["O", 0.1278, 0.9958, 0.9165], ["O", 0.667, 0.356, 0.6058], ["O", 0.3932, 0.3216, 0.9238], ["P", 0.5231, 0.0357, 0.6411], ["O", 0.6058, 0.2587, 0.7275], ["O", 0.1081, 0.6069, 0.8586], ["Hf", 0.1913, 0.1708, 0.9383], ["Hf", 0.8069, 0.9793, 0.6338], ["Hf", 0.6475, 0.4504, 0.7073], ["O", 0.8313, 0.1443, 0.608], ["O", 0.9699, 0.987, 0.6088], ["O", 0.1998, 0.101, 0.6921], ["O", 0.4956, 0.4874, 0.607], ["O", 0.1719, 0.3329, 0.9657], ["O", 0.8042, 0.1341, 0.9661], ["P", 0.4737, 0.4788, 0.9338], ["P", 0.0097, 0.6755, 0.6189], ["Hf", 0.2005, 0.4327, 0.6471], ["O", 0.5239, 0.7558, 0.7445], ["O", 0.6727, 0.3407, 0.9661], ["O", 0.0134, 0.9958, 0.9649], ["P", 0.1216, 0.4684, 0.794], ["O", 0.2965, 0.5335, 0.7324], ["Hf", 0.0244, 0.8247, 0.9398], ["O", 0.7287, 0.3928, 0.9003], ["O", 0.5273, 0.2462, 0.779], ["O", 0.8018, 0.902, 0.7719], ["O", 0.8464, 0.673, 0.9651], ["O", 0.6323, 0.5101, 0.6611], ["O", 0.6196, 0.6362, 0.7011], ["O", 0.2043, 0.3417, 0.6907], ["O", 0.3386, 0.101, 0.7422], ["O", 0.9348, 0.8981, 0.7153], ["O", 0.2666, 0.5168, 0.8062], ["O", 0.1648, 0.8234, 0.7006], ["O", 0.1156, 0.6127, 0.7868], ["P", 0.0447, 0.2935, 0.8857], ["O", 0.7994, 0.635, 0.8084], ["O", 0.6667, 0.8608, 0.966], ["O", 0.8005, 0.3927, 0.7909], ["O", 0.871, 0.6735, 0.6077], ["O", 0.9007, 0.2923, 0.7043], ["O", 0.2934, 0.7539, 0.7495], ["O", 0.5218, 0.5259, 0.7965], ["Hf", 0.1497, 0.953, 0.7237], ["O", 0.5314, 0.998, 0.9661], ["P", 0.2247, 0.5887, 0.8731], ["Hf", 0.5078, 0.336, 0.6306], ["O", 0.9809, 0.1638, 0.8681], ["O", 0.0807, 0.3658, 0.7693], ["O", 0.5011, 0.0083, 0.6086], ["O", 0.7053, 0.7776, 0.6569], ["P", 0.5934, 0.6321, 0.668], ["O", 0.1, 0.5219, 0.689], ["O", 0.1698, 0.3583, 0.6087], ["O", 0.6703, 0.9985, 0.9219], ["O", 0.3779, 0.9233, 0.6537], ["O", 0.0292, 0.6882, 0.6498], ["Hf", 0.1851, 0.5065, 0.9405], ["O", 0.3572, 0.1786, 0.6066], ["O", 0.0129, 0.1505, 0.725], ["O", 0.11, 0.2891, 0.9149], ["O", 0.951, 0.6438, 0.9152], ["O", 0.1634, 0.8258, 0.9657], ["O", 0.9278, 0.0571, 0.674], ["O", 0.6301, 0.5571, 0.9238], ["O", 0.4386, 0.3219, 0.6933], ["Hf", 0.471, 0.6308, 0.8249], ["O", 0.145, 0.81, 0.6058], ["O", 0.4908, 0.3859, 0.7441], ["O", 0.4879, 0.4846, 0.9665], ["O", 0.9579, 0.3682, 0.893], ["O", 0.0021, 0.5364, 0.6064], ["Hf", 0.0884, 0.373, 0.7256], ["O", 0.3824, 0.7513, 0.7009], ["P", 0.124, 0.6754, 0.7562], ["P", 0.2848, 0.2576, 0.6828], ["Hf", 0.6585, 0.4789, 0.7807], ["O", 0.0087, 0.4926, 0.9635], ["O", 0.6635, 0.8392, 0.6066], ["Hf", 0.7654, 0.4852, 0.936], ["O", 0.8251, 0.4555, 0.6847], ["O", 0.6372, 0.6421, 0.8468], ["O", 0.0065, 0.3928, 0.817], ["O", 0.2192, 0.6216, 0.9041], ["O", 0.4357, 0.5743, 0.6615], ["O", 0.088, 0.795, 0.757], ["O", 0.9647, 0.3551, 0.653], ["Hf", 0.2338, 0.7397, 0.6707], ["P", 0.484, 0.237, 0.7484], ["O", 0.3885, 0.5494, 0.9252], ["P", 0.7946, 0.704, 0.8363], ["P", 0.8315, 0.3237, 0.8154], ["O", 0.7811, 0.1624, 0.8112], ["O", 0.8552, 0.8691, 0.8313]]}, "definitions": "The barrier for holes is the channel's valence edge less the insulator's, and that for electrons is the insulator's conduction edge less the channel's. By our own rule, the glass's valence edge passes over one filled level for every 20 anions, which in oxides usually puts it 0.2 to 0.7 eV under the highest, and with nitrogen can put it further. Its conduction edge passes over up to as many empty levels that are spread over fewer than ten atoms.", "run_times": ["r²SCAN and HSE06 on the channel's crystal (8 atoms): 8 s on 16 vCPUs (Intel Xeon).", "melt, quench and vibrations of the glass with PET-MAD, 6 runs (104 atoms): 1,494 to 1,848 s each on 4 vCPUs (AMD EPYC).", "r²SCAN relaxation of the glass in the DFT code, 6 runs (104 atoms): 165 to 645 s each on 16 vCPUs (AMD EPYC, Intel Xeon).", "levels of the glass in the DFT code, once with HSE06 and twice with dielectric-dependent PBE0, 6 runs (104 atoms): 415 to 674 s each on 16 vCPUs (AMD EPYC, Intel Xeon).", "melt and quench of the insulator on the channel with PET-MAD, 10 runs (284 atoms): 858 to 2,863 s each on 16 vCPUs (AMD EPYC, Intel Xeon).", "r²SCAN relaxation of the stack in the DFT code, 10 runs (380 atoms): 265 to 734 s each on 16 vCPUs (AMD EPYC, Intel Xeon)."]}